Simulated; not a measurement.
{"formula": "Mg(ClO4)2·2H2O", "space_group": "C2/m", "property": "Bader charges", "method": {"name": "r²SCAN+rVV10, with Bader's analysis of the density", "program": "our DFT code", "known_error": "In our tests on over 100 crystals, our DFT code's and VASP's mean charges of an element differed by 0.01 e in the median, and by about 0.3 e at most, in perchlorates, where our DFT code's match a calculation with all the electrons."}, "notes": ["Sites are numbered by element in the order of the structure's list, and are given only where an element's atoms differ by 0.05 e or more.", "A Bader charge is not an oxidation state: in a salt it's usually smaller, and in an alloy it also counts how the atoms share the space.", "Our own script averages the atoms' charges, and gives any maximum of the density on a bond between two like atoms of a non-metal or metalloid to those atoms.", "The remaining notes are on the crystal's structure and ground state.", "The gap in r²SCAN+rVV10 is typically 20 to 30% too narrow, by our tests."], "values": {"mean_charges_e": {"Mg": 1.79, "H": 0.64, "Cl": 3.41, "O": -1.12}, "charges_of_unlike_sites_e": {"O1": -1.26, "O2": -1.06, "O3": -1.05, "O4": -1.11}, "mean_basin_volumes_Å3": {"Mg": 4.6, "H": 2.2, "Cl": 5.2, "O": 15.7}}, "structure": {"cell": {"a": 13.952, "b": 5.232, "c": 5.235, "beta": 108.26}, "sites": [["Mg", "2a", 0, 0, 0], ["H", "8j", 0.1539, 0.1484, 0.8249], ["Cl", "4i", 0.3754, 0, 0.6743], ["O", "4i", 0.1207, 0, 0.8675], ["O", "4i", 0.3243, 0, 0.8736], ["O", "4i", 0.3062, 0, 0.4061], ["O", "8j", 0.0598, 0.2756, 0.2922]], "relaxed_in": "r²SCAN+rVV10", "starting_structure": "a measured one from the Crystallography Open Database"}, "ground_state": {"method": "r²SCAN+rVV10", "program": "our DFT code", "energy_above_hull_meV_per_atom": 48, "magnetic_order": "none"}, "notes_on_the_results": {"notes": ["The remaining notes are on the crystal's structure and ground state.", "Its volume ends 6% smaller than in the measured structure from which it began. The calculation leaves out thermal and zero-point expansion."]}, "run_times": {"this_property": ["Our DFT code, r²SCAN+rVV10 single point with Bader charges (17 atoms, 200 k-points): 11 s on 16 vCPUs (AMD EPYC)."]}}